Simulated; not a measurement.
{"formula": "CaPbLa2O6", "space_group": "R3", "property": "Bader charges", "method": {"name": "r²SCAN, with Bader's analysis of the density", "program": "our DFT code", "known_error": "In our tests on over 100 crystals, our DFT code's and VASP's mean charges of an element differed by 0.01 e in the median, and by about 0.3 e at most, in perchlorates, where our DFT code's match a calculation with all the electrons."}, "notes": ["A Bader charge is not an oxidation state: in a salt it's usually smaller, and in an alloy it also counts how the atoms share the space.", "Our own script averages the atoms' charges, and gives any maximum of the density on a bond between two like atoms of a non-metal or metalloid to those atoms.", "The values leave out spin–orbit coupling.", "The remaining notes are on the crystal's structure and ground state.", "The gap in r²SCAN is typically 20 to 30% too narrow, by our tests."], "values": {"mean_charges_e": {"Ca": 1.57, "Pb": 2.08, "La": 2.14, "O": -1.32}, "mean_basin_volumes_Å3": {"Ca": 11.4, "Pb": 14.0, "La": 19.6, "O": 15.1}}, "structure": {"cell": {"a": 5.99, "c": 14.969}, "sites": [["Ca", "3a", 0, 0, 0], ["Pb", "3a", 0, 0, 0.4961], ["La", "3a", 0, 0, 0.2722], ["La", "3a", 0, 0, 0.7702], ["O", "9b", 0.0598, 0.3449, 0.5638], ["O", "9b", 0.0675, 0.6957, 0.0663]], "relaxed_in": "r²SCAN", "starting_structure": "a calculated one from the Alexandria database"}, "ground_state": {"method": "r²SCAN", "program": "our DFT code", "energy_above_hull_meV_per_atom": 41, "magnetic_order": "none"}, "run_times": {"this_property": ["Our DFT code, r²SCAN single point with Bader charges (10 atoms, 320 k-points): 34 s on 4 vCPUs (Intel Xeon)."]}}